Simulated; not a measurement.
{"material": "RuAl(110) on Sr-ended SrZrO₃(010) (orthorhombic perovskite structure)", "family": "metal films on oxides and halides", "design": {"metal": "RuAl(110)", "substrate": "SrZrO3(010):Sr"}, "interface": "RuAl(110) on Sr-ended SrZrO₃(010) (orthorhombic perovskite structure)", "metal_structure": "caesium chloride", "model": "A clean film on a clean face, at 0 K. It is strained to a common cell with at least six of its atoms to a layer, and never to a smaller one or a multiple of that, even where the two lattices match, so it usually meets the face at many different sites. The work of adhesion is the work to part them, or twice the metal's surface energy if that is less. The contact angle follows from it by the Young–Dupré equation.", "method": "r²SCAN+rVV10 with PAW at 450 eV, in the DFT code. The learned potential PET-MAD searched for the face's reconstruction and the film's placing, and DFT relaxed the lowest that it found, with the ceramic's lower half held and the film's outer layers rigid. There is no dipole correction. Each material's crystal and surface energy, and an insulator's band edges, were calculated once beforehand, and aren't among this design's timed runs.", "check_against_measurements": {"summary": "The work of adhesion was compared with published wetting, mostly read at second hand (Harding 1970, Ogino 1973, Li 1992, Gladkikh 2015, and others). Nearly all is of liquid drops, whose works were divided by 0.78, the median ratio of the liquids' measured tensions to the calculated surface energies. On 46 pairs, changes were 0.73 J/m² off, against 0.84 for predicting none, but changes of substrate alone were no better than predicting none, and Fe, Co and Ni on silica came out about 1 J/m² too low. So the least change is supported only for a change of metal. A single contact angle, fitted to all pairs, does better, at 0.60. Pairs that reacted in the laboratory were left out, though some are allowed here, such as Ti on MgO. The angle was not scored, and the height and the barrier are unchecked. Three pairs that were found later, on Y₂O₃ and BaTiO₃, were missed by 0.4 to 0.6 J/m², and leave those figures nearly as they are. Only 16 of the listed crystals were compared, so the rest are unchecked, as are films of Sb, Bi and compounds.", "properties": {"work of adhesion": {"bar": "missed, with an error in a change of 0.73 J/m² where at most 0.45 was allowed, and 73% of signs right where 80% were needed", "least_change_taken_as_resolved": "0.8 J/m²"}}, "failed": {"a work of adhesion's change between two substrates": "an error in a change of 0.68 J/m², against a bar of 0.45 and 0.60 for predicting no change"}}, "warnings": ["This face's ending names its highest atoms, or an ionic crystal's highest cation, which needn't make up its whole outer plane.", "The film is perfectly ordered, and none of its elements is let gather at a face. Its contact angle is only formal."], "work_of_adhesion_J_per_m2": 0.99, "work_to_part_J_per_m2": 0.99, "work_to_part_before_sides_relax_J_per_m2": 1.59, "work_to_part_by_PET_MAD_J_per_m2": 0.75, "given_back_as_sides_relax_J_per_m2": {"film": 0.42, "ceramic": 0.19}, "contact_angle_degrees": 129, "metal_surface_energy_J_per_m2": 2.7, "ceramic_surface_energy_mean_of_both_faces_J_per_m2": 1.45, "first_layer_above_highest_ceramic_atom_angstrom": 2.4, "first_layer_to_nearest_ceramic_atom": {"Al–Sr": {"least_angstrom": 3.05, "mean_angstrom": 3.21, "film_atoms": 8, "film_atoms_near_the_least": 8, "near_means_within_angstrom": 0.35}, "Al–O": {"least_angstrom": 1.91, "mean_angstrom": 3.05, "film_atoms": 8, "film_atoms_near_the_least": 2, "near_means_within_angstrom": 0.35}, "Al–Zr": {"least_angstrom": 4.06, "mean_angstrom": 4.81, "film_atoms": 8, "film_atoms_near_the_least": 2, "near_means_within_angstrom": 0.35}, "Ru–Sr": {"least_angstrom": 3.0, "mean_angstrom": 3.22, "film_atoms": 8, "film_atoms_near_the_least": 4, "near_means_within_angstrom": 0.35}, "Ru–O": {"least_angstrom": 2.26, "mean_angstrom": 2.94, "film_atoms": 8, "film_atoms_near_the_least": 4, "near_means_within_angstrom": 0.35}, "Ru–Zr": {"least_angstrom": 4.3, "mean_angstrom": 4.79, "film_atoms": 8, "film_atoms_near_the_least": 4, "near_means_within_angstrom": 0.35}}, "in_the_top_angstrom_of_a_cell_of_the_bare_face": "2 O and 2 Sr", "area_angstrom2": 100.9, "film_principal_strains": [0.0289, -0.0218], "angle_as_laid_between_film_shortest_in_plane_bond_and_face_shortest_repeat_degrees": 33.9, "k_mesh": [4, 2, 1], "electron_barrier_with_HSE06_edges_eV": 1.81, "ceramic_HSE06_gap_on_its_mesh_eV": 5.34, "barrier_range_over_the_middle_atoms_eV": 0.58, "barrier_definition": "The bulk's HSE06 conduction edge, lined up on the electrostatic potential at the slab's middle atoms, less the slab's r²SCAN+rVV10 Fermi level. The range is the span of those atoms' line-ups. That span is between single sites of a thin, relaxed slab, and isn't the mean's error. In 173 test designs the innermost atoms alone moved the mean by at most about 0.25 eV.", "bulk_HSE06_and_r2SCAN_edges_seconds_on_16_CPUs": 61, "crystals": ["SrZrO₃ is indexed in Pnma, with a = 5.824 Å, b = 8.187 Å, c = 5.776 Å, as DFT relaxed it. It started from the Crystallography Open Database's entry 1528398, which PET-MAD relaxed first.", "RuAl is indexed in Pm-3m, with a = 2.977 Å, as DFT relaxed it. It started from the Crystallography Open Database's entry 1527371, which PET-MAD relaxed first."], "structure_relaxed_by_PET_MAD": {"cell_angstrom": [[0.0, 5.824, 0.0], [-17.328, 0.0, 0.0], [0.0, 0.0, 26.219]], "elements": ["Sr", "Sr", "Sr", "Sr", "Sr", "Sr", "O", "O", "O", "O", "O", "O", "O", "O", "O", "O", "O", "O", "Zr", "Zr", "Zr", "Zr", "Zr", "Zr", "O", "O", "O", "O", "O", "O", "Sr", "Sr", "Sr", "Sr", "Sr", "Sr", "O", "O", "O", "O", "O", "O", "O", "O", "O", "O", "O", "O", "Zr", "Zr", "Zr", "Zr", "Zr", "Zr", "O", "O", "O", "O", "O", "O", "Al", "Al", "Al", "Al", "Al", "Al", "Al", "Al", "Ru", "Ru", "Ru", "Ru", "Ru", "Ru", "Ru", "Ru", "Al", "Al", "Al", "Al", "Al", "Al", "Al", "Al", "Ru", "Ru", "Ru", "Ru", "Ru", "Ru", "Ru", "Ru", "Al", "Al", "Al", "Al", "Al", "Al", "Al", "Al", "Ru", "Ru", "Ru", "Ru", "Ru", "Ru", "Ru", "Ru", "Al", "Al", "Al", "Al", "Al", "Al", "Al", "Al", "Ru", "Ru", "Ru", "Ru", "Ru", "Ru", "Ru", "Ru"], "positions_angstrom": [[-8.602, 5.703, 11.721], [-2.959, 5.713, 11.61], [-14.301, 5.721, 11.671], [-11.486, 2.797, 11.609], [-5.84, 2.789, 11.726], [-0.142, 2.808, 11.67], [-8.511, 3.137, 11.861], [-2.753, 2.622, 11.949], [-13.961, 3.173, 11.911], [-5.925, 0.224, 11.861], [-0.476, 0.263, 11.911], [-11.69, -0.275, 11.951], [-9.907, 1.232, 10.084], [-4.09, 1.195, 9.89], [-15.727, 1.346, 10.169], [-10.347, 4.114, 9.898], [-4.537, 4.139, 10.087], [-16.042, 4.258, 10.169], [-8.663, 2.925, 9.847], [-2.937, 2.87, 9.821], [-14.438, 2.955, 9.918], [-11.506, 5.784, 9.818], [-5.779, 5.836, 9.846], [-17.333, 5.867, 9.917], [-7.428, 4.594, 9.563], [-1.625, 4.515, 9.698], [-13.185, 4.575, 9.492], [-7.013, 1.682, 9.566], [-1.254, 1.664, 9.493], [-12.816, 1.605, 9.693], [-8.625, 0.181, 7.75], [-2.849, 0.181, 7.75], [-14.401, 0.181, 7.75], [-5.815, 3.093, 7.75], [-0.039, 3.093, 7.75], [-11.591, 3.093, 7.75], [-9.099, 2.802, 7.75], [-3.323, 2.802, 7.75], [-14.875, 2.802, 7.75], [-11.118, 5.714, 7.75], [-5.341, 5.714, 7.75], [-16.894, 5.714, 7.75], [-7.12, 1.547, 6.087], [-1.344, 1.547, 6.087], [-12.896, 1.547, 6.087], [-7.321, 4.459, 6.086], [-1.545, 4.459, 6.086], [-13.097, 4.459, 6.086], [-11.49, 0.031, 5.811], [-5.714, 0.031, 5.811], [-17.266, 0.031, 5.811], [-8.726, 2.943, 5.811], [-2.95, 2.943, 5.811], [-14.502, 2.943, 5.811], [-10.257, 4.221, 5.501], [-4.481, 4.221, 5.501], [-16.033, 4.221, 5.501], [-9.96, 1.309, 5.5], [-4.184, 1.309, 5.5], [-15.736, 1.309, 5.5], [-15.843, 4.974, 14.501], [-11.542, 5.175, 13.832], [-7.232, 4.999, 14.551], [-20.208, 5.067, 14.572], [-15.914, 7.888, 14.499], [-11.544, 7.98, 14.572], [-7.196, 7.91, 14.555], [-20.219, 8.086, 13.831], [-17.977, 6.361, 14.106], [-13.717, 6.491, 14.51], [-9.374, 6.512, 14.514], [-5.078, 6.415, 14.261], [-18.044, 3.575, 14.51], [-13.776, 3.451, 14.109], [-9.348, 3.502, 14.257], [-5.057, 3.606, 14.514], [-18.059, 5.058, 16.507], [-13.728, 4.963, 16.471], [-9.384, 4.973, 16.474], [-5.02, 5.064, 16.52], [-18.032, 7.875, 16.472], [-13.698, 7.971, 16.508], [-9.41, 7.976, 16.518], [-5.048, 7.886, 16.474], [-15.872, 6.452, 16.539], [-11.561, 6.432, 16.492], [-7.236, 6.464, 16.572], [-20.202, 6.54, 16.483], [-15.888, 3.539, 16.54], [-11.557, 3.628, 16.482], [-7.196, 3.553, 16.571], [-20.199, 3.519, 16.492], [-15.88, 5.017, 18.614], [-11.548, 5.017, 18.614], [-7.216, 5.017, 18.614], [-20.212, 5.017, 18.614], [-15.88, 7.929, 18.614], [-11.548, 7.929, 18.614], [-7.216, 7.929, 18.614], [-20.212, 7.929, 18.614], [-18.046, 6.473, 18.614], [-13.714, 6.473, 18.614], [-9.382, 6.473, 18.614], [-5.05, 6.473, 18.614], [-18.046, 3.561, 18.614], [-13.714, 3.561, 18.614], [-9.382, 3.561, 18.614], [-5.05, 3.561, 18.614], [-18.046, 5.017, 20.719], [-13.714, 5.017, 20.719], [-9.382, 5.017, 20.719], [-5.05, 5.017, 20.719], [-18.046, 7.929, 20.719], [-13.714, 7.929, 20.719], [-9.382, 7.929, 20.719], [-5.05, 7.929, 20.719], [-15.88, 6.473, 20.719], [-11.548, 6.473, 20.719], [-7.216, 6.473, 20.719], [-20.212, 6.473, 20.719], [-15.88, 3.561, 20.719], [-11.548, 3.561, 20.719], [-7.216, 3.561, 20.719], [-20.212, 3.561, 20.719]]}, "structure_relaxed_by_DFT": {"cell_angstrom": [[0.0, 5.824, 0.0], [-17.328, 0.0, 0.0], [0.0, 0.0, 26.219]], "elements": ["Sr", "Sr", "Sr", "Sr", "Sr", "Sr", "O", "O", "O", "O", "O", "O", "O", "O", "O", "O", "O", "O", "Zr", "Zr", "Zr", "Zr", "Zr", "Zr", "O", "O", "O", "O", "O", "O", "Sr", "Sr", "Sr", "Sr", "Sr", "Sr", "O", "O", "O", "O", "O", "O", "O", "O", "O", "O", "O", "O", "Zr", "Zr", "Zr", "Zr", "Zr", "Zr", "O", "O", "O", "O", "O", "O", "Al", "Al", "Al", "Al", "Al", "Al", "Al", "Al", "Ru", "Ru", "Ru", "Ru", "Ru", "Ru", "Ru", "Ru", "Al", "Al", "Al", "Al", "Al", "Al", "Al", "Al", "Ru", "Ru", "Ru", "Ru", "Ru", "Ru", "Ru", "Ru", "Al", "Al", "Al", "Al", "Al", "Al", "Al", "Al", "Ru", "Ru", "Ru", "Ru", "Ru", "Ru", "Ru", "Ru", "Al", "Al", "Al", "Al", "Al", "Al", "Al", "Al", "Ru", "Ru", "Ru", "Ru", "Ru", "Ru", "Ru", "Ru"], "positions_angstrom": [[-8.587, 5.716, 11.695], [-2.955, 5.716, 11.585], [-14.282, 5.717, 11.646], [-11.49, 2.804, 11.583], [-5.865, 2.801, 11.699], [-0.162, 2.805, 11.646], [-8.558, 3.163, 11.857], [-2.763, 2.596, 11.947], [-13.938, 3.194, 11.882], [-5.896, 0.251, 11.856], [-0.506, 0.281, 11.882], [-11.674, -0.317, 11.947], [-9.903, 1.226, 10.073], [-4.088, 1.191, 9.87], [-15.726, 1.341, 10.177], [-10.357, 4.103, 9.867], [-4.55, 4.133, 10.086], [-16.048, 4.253, 10.176], [-8.674, 2.927, 9.832], [-2.941, 2.868, 9.806], [-14.442, 2.953, 9.899], [-11.505, 5.78, 9.803], [-5.771, 5.838, 9.834], [-17.331, 5.865, 9.899], [-7.424, 4.589, 9.584], [-1.628, 4.513, 9.697], [-13.186, 4.575, 9.486], [-7.022, 1.677, 9.585], [-1.259, 1.665, 9.486], [-12.821, 1.598, 9.698], [-8.625, 0.181, 7.75], [-2.849, 0.181, 7.75], [-14.401, 0.181, 7.75], [-5.815, 3.093, 7.75], [-0.039, 3.093, 7.75], [-11.591, 3.093, 7.75], [-9.099, 2.802, 7.75], [-3.323, 2.802, 7.75], [-14.875, 2.802, 7.75], [-11.118, 5.714, 7.75], [-5.341, 5.714, 7.75], [-16.894, 5.714, 7.75], [-7.12, 1.547, 6.087], [-1.344, 1.547, 6.087], [-12.896, 1.547, 6.087], [-7.321, 4.459, 6.086], [-1.545, 4.459, 6.086], [-13.097, 4.459, 6.086], [-11.49, 0.031, 5.811], [-5.714, 0.031, 5.811], [-17.266, 0.031, 5.811], [-8.726, 2.943, 5.811], [-2.95, 2.943, 5.811], [-14.502, 2.943, 5.811], [-10.257, 4.221, 5.501], [-4.481, 4.221, 5.501], [-16.033, 4.221, 5.501], [-9.96, 1.309, 5.5], [-4.184, 1.309, 5.5], [-15.736, 1.309, 5.5], [-15.819, 4.98, 14.498], [-11.563, 5.156, 13.82], [-7.244, 4.99, 14.543], [-20.218, 5.065, 14.562], [-15.942, 7.892, 14.497], [-11.538, 7.978, 14.561], [-7.187, 7.901, 14.546], [-20.2, 8.068, 13.82], [-18.009, 6.344, 14.118], [-13.737, 6.509, 14.494], [-9.372, 6.492, 14.497], [-5.076, 6.392, 14.223], [-18.023, 3.594, 14.495], [-13.75, 3.432, 14.121], [-9.351, 3.478, 14.214], [-5.059, 3.582, 14.498], [-18.063, 5.051, 16.514], [-13.729, 4.96, 16.46], [-9.374, 4.966, 16.472], [-5.024, 5.05, 16.515], [-18.03, 7.871, 16.461], [-13.696, 7.963, 16.514], [-9.407, 7.962, 16.513], [-5.058, 7.878, 16.473], [-15.869, 6.452, 16.529], [-11.557, 6.416, 16.46], [-7.232, 6.457, 16.552], [-20.214, 6.538, 16.473], [-15.891, 3.54, 16.529], [-11.546, 3.626, 16.472], [-7.201, 3.546, 16.552], [-20.203, 3.504, 16.462], [-15.88, 5.014, 18.588], [-11.548, 5.014, 18.588], [-7.216, 5.014, 18.588], [-20.212, 5.014, 18.588], [-15.88, 7.926, 18.588], [-11.548, 7.926, 18.588], [-7.216, 7.926, 18.588], [-20.212, 7.926, 18.588], [-18.046, 6.47, 18.588], [-13.714, 6.47, 18.588], [-9.382, 6.47, 18.588], [-5.05, 6.47, 18.588], [-18.046, 3.558, 18.588], [-13.714, 3.558, 18.588], [-9.382, 3.558, 18.588], [-5.05, 3.558, 18.588], [-18.046, 5.014, 20.693], [-13.714, 5.014, 20.693], [-9.382, 5.014, 20.693], [-5.05, 5.014, 20.693], [-18.046, 7.926, 20.693], [-13.714, 7.926, 20.693], [-9.382, 7.926, 20.693], [-5.05, 7.926, 20.693], [-15.88, 6.47, 20.694], [-11.548, 6.47, 20.694], [-7.216, 6.47, 20.694], [-20.212, 6.47, 20.694], [-15.88, 3.558, 20.694], [-11.548, 3.558, 20.694], [-7.216, 3.558, 20.694], [-20.212, 3.558, 20.694]]}, "run_times": ["search of a film's placings with PET-MAD (124 atoms): 121 s on 16 vCPUs (AMD EPYC).", "r²SCAN+rVV10 relaxation of a slab, 5 runs (60 to 124 atoms): 62 to 392 s each on 16 vCPUs (AMD EPYC, Intel Xeon).", "r²SCAN+rVV10 levels of a slab (124 atoms): 82 s on 16 vCPUs (AMD EPYC)."]}